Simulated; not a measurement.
{"formula": "Ca2IrCu3", "space_group": "R-3m", "property": "orbital make-up of the electronic states", "method": {"name": "r²SCAN, with Löwdin's projections of the states", "program": "our DFT code", "known_error": "In our tests on 61 crystals, our DFT code and VASP agreed within 0.05 eV on a centre and 1 point on a share nine times in ten, but another choice of orbitals often changes a share by 10 to 60% of itself, and typically moves a centre by 0.1 eV, or by 0.3 for an early metal's d and 0.7 for a metal's p."}, "notes": ["Our DFT code projects the states on free atoms' orbitals, made orthogonal by Löwdin's method, and our own script averages over energy, so counts and shares are approximate.", "A shell's centre is the mean energy of the middle 80% of its filled states, over all its element's atoms, and its marks are the means around their 10% and 90% points. Its count includes its share of the bonds, so a formally empty shell has one too.", "Energies are from the Fermi level, and states are counted down to −12 eV. A shell may have gaps between its marks, so its centre is a mean and needn't be a level. Weight in a distant band can pull a mark far out, and the centre too.", "Densities of states are of both spins, and are converged to about 5%, except beside narrow peaks and in dips. Those at the Fermi level are averaged over about 0.1 eV, so beside a steep edge they take in its tail.", "The empty d shell of Ca is projected on for the shares, and not for the counts.", "The d shell of Ca is wide enough to take in part of the neighbours' states, so its weight at the Fermi level can be too high.", "These states are calculated without spin–orbit coupling, which would split Ir 5d."], "caution": "Some of these results are doubtful; see the notes after them.", "structure": {"cell": {"a": 5.127, "c": 13.243}, "sites": [["Ca", "6c", 0, 0, 0.3734], ["Ir", "3a", 0, 0, 0], ["Cu", "9d", 0.5, 0, 0.5]], "relaxed_in": "r²SCAN", "starting_structure": "a calculated one from the Alexandria database"}, "values": {"filled_shells": {"Ir 5d": {"electrons_per_atom": 8.6, "centre_eV": -2.29, "lower_mark_eV": -4.1, "upper_mark_eV": -1.1}, "Cu 3d": {"electrons_per_atom": 9.8, "centre_eV": -3.12, "lower_mark_eV": -4.0, "upper_mark_eV": -2.0}}, "states_at_the_fermi_level_per_eV_per_atom": 0.33, "mean_states_per_eV_per_atom_in_ranges_from_the_fermi_level": {"−1.5 to 0 eV": 0.58, "−0.3 to 0 eV": 0.36, "0 to 0.3 eV": 0.36, "0 to 1.5 eV": 0.45}, "shares_at_the_fermi_level_percent": {"Ca 3d": 22, "Ir 5d": 14, "Cu 3d": 11, "the rest": 53}, "states_at_the_fermi_level_per_eV_per_atom_of_its_element": {"Ca 3d": 0.21, "Ir 5d": 0.29, "Cu 3d": 0.076}}, "ground_state": {"method": "r²SCAN", "program": "our DFT code", "energy_above_hull_meV_per_atom": 0, "magnetic_order": "none"}, "notes_on_the_results": {"notes": ["Within 1.5 eV of the Fermi level the density of states, per eV and atom and averaged over about 0.1 eV, is highest (1.76) at the lower end of that range. Within 1.5 eV of the Fermi level it is lowest (0.22) at −0.90 eV.", "The rest of the states lies in shells that aren't named, such as most elements' outer s, or in no orbital, as between the atoms. At the Fermi level it is so large that the named shells are a poor description. Most metals' empty p shells aren't projected on, so their neighbours' counts and shares take in part of that weight."]}, "run_times": {"this_property": ["Our DFT code, r²SCAN single point with density of states, 2 runs (6 atoms, 9×9×9 k-mesh, 16×16×16 k-mesh for the density of states): 13 to 16 s each on 16 vCPUs (AMD EPYC).", "Of these, the runs added for the analysis of the shells (methods run: r²SCAN) used 4.3 vCPU-minutes.", "Of these, the runs added for the analysis of the Fermi level (methods run: r²SCAN) used 3.5 vCPU-minutes.", "A calculation may also rest on runs that weren't added for it."]}}